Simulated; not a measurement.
{"film": "NiSi", "face": "NiSi(111)", "precursor": "Ni(CH2CHCH2)2", "co_reactants": ["Si2Cl6", "H2"], "about": "A calculated cycle of thermal atomic layer deposition (ALD), in growth on one face of the film itself, so it says nothing of nucleation on another material. Its values are calculated, and use a measurement only where they say so. The precursor and the process may never have been tried, and volatility wasn't calculated. * marks an adsorbed species, (g) a gas and (s) a solid. Formulas show which atoms are joined, and no multiple bonds.", "caveat": "In rev-vdW-DF2's tests of this slab with Cl, CO and an adatom, a finer k-mesh than the energies' moved an energy of adsorption by up to 0.01 eV (0.8%), a wider cell (where the site was the same) by 0.009 eV (0.7%), and more held layers by 0.03 eV (2.3%), where the percentages are of those energies' mean size.", "series": ["Thermal ALD on NiSi(111) with Si2Cl6 and then H2, in which the metal's precursor changes", "Thermal ALD on NiSi(111) from Ni(CH2CHCH2)2, in which the co-reactant changes", "Thermal ALD from Ni(CH2CHCH2)2 and Si2Cl6 and then H2, in which the film or its face changes"], "conditions": "Ni(CH2CHCH2)2 at 10 Pa for 2 s, then Si2Cl6 at 100 Pa for 10 s, then H2 at 100 Pa for 10 s, each followed by 5 s in vacuum.", "method": {"slab": "The slab was cut from the crystal at rev-vdW-DF2's lattice (a = 5.156, b = 3.364, c = 5.600 Å), and is 8.2 Å thick, with its lowest 57% of atoms held and Ni and Si outermost. In rev-vdW-DF2 it had the lowest surface energy, by only 1 to 3%, of 39 endings of 9 low-index faces that aren't polar, each in its smallest cell, at chemical potentials midway between those of the film's equilibria with its two neighbouring solids.", "dft": "Plane-wave PAW DFT in our DFT code. Each adsorbed fragment and each step was calculated alone on a slab about 11 to 14 Å wide. Learned potentials proposed poses and paths, and rev-vdW-DF2 gave the structures and the adsorbates' harmonic vibrations. r²SCAN+rVV10, optB88-vdW and RPBE are single points on those. optB88-vdW is close kin to rev-vdW-DF2, so their agreement shows little. RPBE has no dispersion, and can leave a molecule unbound on those structures, which acts as a false barrier to its landing, so its kinetics means little for bulky precursors.", "network": "The steps were listed by rule: the loss of each ligand, the scissions of small fragments, chosen transfers of H and of ligands, and the ways to volatile products. A step outside that list may be faster. A metal complex or silane that any of our cycles doses is taken only in the pose in which it lands, even where a step makes it on the face. Some have a form that is lower by 0.2 to about 2 eV, so such a step can be far too slow. A larger ligand breaks down only by the one or two routes that a rough search with the learned potential PET-MAD found easiest, and takes H in one order. That choice matters: for one Ru precursor, adding other cycles' carbon fragments cut the growth 7 to 600 times, and the precursor's own deposition thousands of times.", "rates": "Harmonic transition-state theory, on the adsorbates' own modes less a saddle's lowest, with those under 50 cm⁻¹ raised to that, and ideal gases with their full entropy. There's no tunnelling, and equivalent paths count once. Diffusion and a molecule's landing in its adsorbed state are assumed to have no barrier. An atom joins or leaves a solid, with no barrier, as a bare adatom. On a flat face a lone one usually lies well above the solid, so the last ligand may leave more easily at a real step or island. A metal atom can also do so with one of the face's O, as at a kink, and in a further run with one halogen. Either can give etching, which may or may not be real. Where DFT's layers of a compound film's own elements, or of Al or Zn, gather into islands, atoms also pass straight between those and the solids, which can speed etching as well as growth, though a step's values are a lone adatom's. Other atoms first have to leave theirs.", "simulation": "Our own mean-field rate equations, with 15 sites a nm² and nothing fitted to measurements, ran from the clean face for up to 100 cycles. Residues can go on building up for thousands, so even a growth that isn't marked as still changing may later fall, or stop. By-products never return, one with a metal, Si or B but no C or H leaves no faster than its vapour pressure in that functional allows (where it isn't also a reactant, and the calculated solids and 100 Pa of O2 can make it up; RPBE's is often many powers of ten above the others', and can give false etching), and the face keeps its structure. In a cycle, residues stay on top and block the face, and a solid that their chemical potentials favour is only noted. The precursor was also run by itself, on the steps that all its cycles on this face share, and once more with its metal's carbides, nitrides, oxides and phosphides free to grow and one atomic layer of the film within reach. Any carbon of its own can also become graphite, with no barrier, in a third such run, and in no other. In those three its own O, and its N except on a nitride, are crowded as its other fragments are. No other solid has a surface of its own, so the model can miss the growth of an oxide that ends a real window. The cycles ended sooner only where they repeated exactly, or were very slow to integrate. Any others are marked as still changing if their deposit varied by over 5% plus 0.005 atoms a nm² in the last 30, unless they swing. A swing's mean can depend on the time steps. The metal and each calculated compound of the film's two elements can grow, with no barrier to nucleation or to mixing, though a bare metal atom reaches a compound only through its pure solid, and one atomic layer of the earlier film can react in each cycle, or in the whole of a reactant's run by itself. Many windows rest on that depth. Si or B that nothing takes up stays adsorbed, so its dose limits itself by assumption. Bare foreign adatoms that are under 1e-20 a site name no solid, unless the face also holds islands of them, or bare carbon chains.", "crowding": "A fragment's binding weakens as in DFT's layers of it, or of one with the same two or more atoms other than H, and steeply beyond the densest, which a small cell can make too sharp for a large ligand. Any other, and NH3, is raised by the layer's spreading pressure times its van der Waals footprint, and if it's volatile by at most its binding. Any attraction in DFT's layers is left out, unless single atoms gather into islands. A gas with a calculated vapour pressure counts as volatile above 1e-4 Pa, a sharp switch that can itself start or stop the growth. Only this cycle's own layers lend their curves, so another cycle on this face may crowd the same fragment differently. A molecule that may lie on top of the layer takes almost no room, so one that evaporates slowly can pile up past a layer. A metal complex's saddle is raised as its reactants are, and any other by the mean of its two sides. There are no hydrogen bonds between unlike species, so NH3 and H2O are hindered too much. In 5678 of our rev-vdW-DF2 calculations of a fragment or a saddle in a layer of another, made after this rule was chosen, the mean rise was 0.52 eV, and 0.80 eV by this rule, whose mean error was 0.50 eV (77% of the rises' mean size). 40% of those layers were of O, CO, Cl or F, and 75% on pure metals. A full layer can jam, since a step's products need their whole size in it, which can give a false lack of growth. Growth can be very sensitive to those sizes: making one residue 7% smaller cut one cycle's a hundredfold, and giving fragments that differ only in H their own sizes, in place of one, moved some onsets by over 200 K, in several functionals alike. The model also assumes that H crowds only H, that bare metal atoms crowd only each other, that a co-reactant's own O, N, halogen, Si, B, Al or Zn species crowd only each other (but for O beside a halide or oxide precursor), and that all the rest crowd each other. In DFT's layers those groups do crowd each other. The assumption stands in for a real layer's defects and for reactions on top of it, so the groups' amounts can add up to more than a real face holds. One further run has a single group. Where a layer was calculated in two cells, and its lone fragment binds more strongly in the wider one than in the narrower, that gain is left out, as is any smaller repulsion."}, "checks_against_measurements": ["This model missed our pass mark against published processes (70% of each outcome right, and temperatures within 50 K, better than guessing their median and 75% in order). So did an earlier version, whose cases guided its changes. It ran at its own doses, on flat faces, and is fitted to no case, but wasn't built blind to any. Growth counted, self-limited or not, at any temperature that the paper tried, unless one foreign solid stayed favoured. The figures are rev-vdW-DF2's. Its new cases are too few for a pass. Of 6 processes that grew the metal, it grew it in 3, but all of those are just old cases with one more dose. In 6 that grew an oxide or a nitride, it grew no metal, but nothing else either. For 7 precursors, its temperatures of decomposition were a mean 219 K from the published ones (42% of the absolute temperature; +162 K with its sign), or 120 K (23%; +40 K) if their carbon can become graphite, against 85 K for guessing their median. Many of the published ones are only upper bounds, and one is disputed. On the old cases, which are no test of the changes, it grew the metal in 19 of the 24 that did (RPBE in 4, and rev-vdW-DF2 in 2 if every adsorbate crowds every other), and wrongly in 3 of the 11 that didn't. It was off by 78 K (16%; +58 K) in 18 lowest reported temperatures of growth, against 47 K for guessing, and by 267 K (50%; +255 K) in 8 of decomposition, or 126 K (24%; +37 K) with graphite, against 86 K. Temperatures outside 50 to 650 °C count as those ends, and without graphite 9 of the 15 precursors didn't decompose below 650 °C. Most of the processes that grew the metal burn the ligands of Ru, Rh or Ir, and none confirms the model's growth from a chloride, or of a silicide or an aluminide.", "Against the tabulated enthalpies of 26 whole reactions of 12 precursors (halides, carbonyls and RuO₄), for each molecule of precursor, the mean absolute error was 1.57 eV (47% of the mean size) in rev-vdW-DF2, 1.59 (47%) in r²SCAN+rVV10, 1.94 (57%) in optB88-vdW and 1.76 (52%) in RPBE. Every one was too far uphill in every method, so the methods' spread doesn't show this error. VASP repeated three of them in all but RPBE, and was a further 0.05 to 0.36 eV uphill (2% to 13% of the error). In rev-vdW-DF2, 93 differences between them of over 0.3 eV (5.1 on average) were 15% off, and 95% had the right sign. So rev-vdW-DF2 missed our pass mark (0.5 eV and 15%). For 3 that burn two precursors' ligands, the mean absolute error was 5.53 eV (8.9% of the mean size) in rev-vdW-DF2, 4.46 (7.1%) in r²SCAN+rVV10, 5.67 (9.1%) in optB88-vdW and 4.88 (7.8%) in RPBE. So rev-vdW-DF2 missed our pass mark (the same).", "Against 15 barriers of small molecules on Ru, Rh, Ir and NiAl, derived from measurements (three are those of functionals that match molecular beams, one of them RPBE), the mean absolute error was 0.41 eV (46% of the mean size) in rev-vdW-DF2, 0.50 (55%) in r²SCAN+rVV10, 0.35 (39%) in optB88-vdW and 0.16 (18%) in RPBE. On average rev-vdW-DF2 put the 7 from the gas 0.56 eV (77%) too low, the 5 splittings on the surface 0.29 eV (31%) too low and the 3 recombinations 0.28 eV (22%) too high. In rev-vdW-DF2, 29 differences between them of over 0.2 eV (0.87 on average) were 58% off, and 86% had the right sign. So rev-vdW-DF2 missed our pass mark (0.2 eV and 25%, with differences under 50% off and 85% right in sign). RPBE met it. Trends between faces are barely tested. No measured case had a halogen, a precursor or a large ligand, or was on Mo or a silicide.", "Against 9 binding energies of H, O and small molecules on Ru, Rh and Ir, derived from measurements, the mean absolute error was 0.33 eV (29% of the mean size) in rev-vdW-DF2, 0.49 (43%) in r²SCAN+rVV10, 0.33 (29%) in optB88-vdW and 0.29 (25%) in RPBE. In rev-vdW-DF2, all of them were too strong. RPBE's error is mostly that of NH₃ and two alkanes, which it binds too weakly or not at all. In rev-vdW-DF2, 7 differences between them of over 0.2 eV (0.61 on average) were 25% off, and 100% had the right sign. So rev-vdW-DF2 missed our pass mark (0.2 eV and 25%, with differences under 50% off and 85% right in sign). Trends between faces are barely tested. No measured case had a halogen, a precursor or a large ligand, or was on Mo or a compound."], "this_network": {"fragments": 58, "steps": {"with a saddle": 80, "with an estimated top": 2, "dropped, since a fragment of theirs falls apart by itself": 1}, "layers": 13}, "how_steps_are_given": "Each functional's list is the reaction energy and the barrier (electronic, in eV), and log10 of the rate constant per second at 200, 300 and 400 °C. All are for the bare face, and count from reactants that lie apart, so crowding changes them. A rate is the constant times each reactant's coverage, and a landing's is for one site at its dose's pressure. The bonds and the prefactor are rev-vdW-DF2's, and the prefactor goes with the electronic barrier at 300 °C. The lists of fastest steps rank only scissions, chosen transfers and desorption, and not additions or most other reverse steps, which may be faster.", "cycle": {"simulation": "rev-vdW-DF2's at 300 °C", "outcome": "self-limited growth, off the film's composition, with solid C favoured; the precursor by itself deposits more if its residues can form Ni3C (which is unstable to its elements at 300 °C, and so stands for an impure film)", "its last cycle's balance for each Ni atom, to two figures, without traces but with side reactions, which an endless supply of gas can make huge": "Ni(CH2CHCH2)2(g) → Ni(s) + 1.3 CH3CHCH2(g) + 0.055 C2H4(g) + C2H2(g)", "route": "One closed route along that cycle's net flows, for one unit of Ni. Others run beside it, so its net reaction needn't be the balance. On balance this route takes up no Si2Cl6.", "net": {"reaction": "Ni(CH2CHCH2)2(g) + H2(g) → Ni(s) + 2 CH3CHCH2(g)", "electronic energy, and free energy at 200, 300 and 400 °C with each gas at 1 bar, in eV": {"rev-vdW-DF2": [-1.65, -1.72, -1.77, -1.82], "r²SCAN+rVV10": [-1.73, -1.8, -1.85, -1.9], "optB88-vdW": [-1.66, -1.73, -1.79, -1.83], "RPBE": [-1.68, -1.75, -1.8, -1.85]}, "agreement": "The functionals agree on the sign at 300 °C, where they differ by up to 0.08 eV, or 4% of its mean size.", "by_other_methods": {"about": "Enthalpy at 298 K, partly from measurement. The gases and the solid's free atoms are in each method, in Gaussians, with rev-vdW-DF2's vibrations. The atoms condense by their elements' measured enthalpies of sublimation (CRC Handbook, 2000), and a compound forms from its elements in rev-vdW-DF2. It has no spin–orbit coupling, whose lowering of a heavy atom would put deposition further downhill. No rate or simulation uses it. Against the tabulated enthalpies of 12 reductions of gaseous halides and oxides by H₂, the mean absolute error was 0.46 eV (20% of the mean size) in ωB97M-V, 0.55 (23%) in ωB97M(2) and 0.35 (15%) in CCSD(T). So ωB97M-V missed our pass mark (0.5 eV and 15%). On the 26 reactions by which the slabs' methods were checked, the mean absolute error was 0.72 eV (21% of the mean size) in ωB97M-V, 0.85 (25%) in ωB97M(2) and 0.32 (9.4%) in CCSD(T). On the 3 that burn ligands, the mean absolute error was 1.68 eV (2.7% of the mean size) in ωB97M-V, 1.68 (2.7%) in ωB97M(2) and 0.32 (2.1%) in CCSD(T) (on the 1 that gave a value). No scored case had Rh or Ir. The double hybrid ωB97M(2) can break down on Ni and Co complexes: it gives 4.0 eV for Ni(CO)4 → Ni + 4 CO, over twice CCSD(T)'s 1.9. No scored case had Co.", "enthalpy_at_25_°C_eV": {"CCSD(T)": -1.4, "ωB97M-V": -2.3, "ωB97M(2)": -0.5}}}, "doses": [{"dose": "Ni(CH2CHCH2)2", "sum": "Ni(s) + Ni(CH2CHCH2)2(g) → 2 Ni(CH2CHCH)* + H2(g)", "steps": [{"step": "Ni(CH2CHCH2)2(g) → Ni(CH2CHCH2)2*", "rev-vdW-DF2": [-3.2, 0.0, 3.8, 3.8, 3.8], "r²SCAN+rVV10": [-3.56, 0.0, 3.8, 3.8, 3.8], "optB88-vdW": [-3.25, 0.0, 3.8, 3.8, 3.8], "RPBE": [-1.78, 0.0, 3.8, 3.8, 3.8]}, {"step": "Ni(CH2CHCH2)2* → Ni(CH2CHCH2)* + CH2CHCH2*", "rev-vdW-DF2": [-1.67, 0.6, 6.6, 7.7, 8.4], "r²SCAN+rVV10": [-1.85, 0.63, 6.3, 7.4, 8.1], "optB88-vdW": [-1.61, 0.67, 5.8, 7.0, 7.8], "RPBE": [-1.55, 0.82, 4.3, 5.7, 6.7], "bonds_at_the_saddle": "Ni–C 2.45 Å", "log10_prefactor": 12.9}, {"step": "Ni(CH2CHCH2)* → Ni(CH2CHCH)* + H*", "times": "2", "rev-vdW-DF2": [-0.17, 1.23, 1.3, 3.3, 4.8], "r²SCAN+rVV10": [-0.31, 1.22, 1.5, 3.5, 4.9], "optB88-vdW": [-0.14, 1.3, 0.5, 2.7, 4.3], "RPBE": [-0.03, 1.38, -0.3, 2.1, 3.7], "bonds_at_the_saddle": "C–H 1.75 Å", "log10_prefactor": 14.2}, {"step": "2 H* → H2*", "rev-vdW-DF2": [1.15, 1.33, -0.4, 2.0, 3.7], "r²SCAN+rVV10": [1.43, 1.52, -2.3, 0.4, 2.3], "optB88-vdW": [1.15, 1.39, -1.0, 1.5, 3.2], "RPBE": [1.08, 1.35, -0.6, 1.8, 3.5], "bonds_at_the_saddle": "H–H 0.88 Å", "log10_prefactor": 13.7}, {"step": "H2* → H2(g)", "rev-vdW-DF2": [0.07, 0.07, 10.9, 10.9, 10.8], "r²SCAN+rVV10": [0.06, 0.06, 11.0, 11.0, 10.9], "optB88-vdW": [0.08, 0.08, 10.7, 10.7, 10.7], "RPBE": [-0.02, 0.0, 11.8, 11.6, 11.4], "log10_prefactor": 11.5}, {"step": "Ni(s) → Ni*", "reaction_energy_eV": {"rev-vdW-DF2": -0.51, "r²SCAN+rVV10": -0.51, "optB88-vdW": -0.49, "RPBE": -0.59}}, {"step": "Ni* + CH2CHCH2* → Ni(CH2CHCH2)*", "rev-vdW-DF2": [0.61, 1.51, -2.6, 0.3, 2.3], "r²SCAN+rVV10": [0.73, 1.65, -4.0, -0.9, 1.2], "optB88-vdW": [0.56, 1.52, -2.7, 0.2, 2.2], "RPBE": [0.5, 1.55, -3.0, -0.1, 2.0], "bonds_at_the_saddle": "Ni–C 3.09 Å", "log10_prefactor": 13.5}]}, {"dose": "H2", "sum": "2 Ni(CH2CHCH)* + 2 H2(g) → 2 Ni(s) + 2 CH3CHCH2(g)", "steps": [{"step": "H2(g) → H2*", "times": "2", "rev-vdW-DF2": [-0.07, 0.0, 5.8, 5.7, 5.7], "r²SCAN+rVV10": [-0.06, 0.0, 5.8, 5.7, 5.7], "optB88-vdW": [-0.08, 0.0, 5.8, 5.7, 5.7], "RPBE": [0.02, 0.02, 5.8, 5.7, 5.7]}, {"step": "H2* → 2 H*", "times": "2", "rev-vdW-DF2": [-1.15, 0.18, 7.8, 8.0, 8.2], "r²SCAN+rVV10": [-1.43, 0.09, 8.8, 8.9, 8.9], "optB88-vdW": [-1.15, 0.25, 7.1, 7.5, 7.7], "RPBE": [-1.08, 0.28, 6.8, 7.2, 7.5], "bonds_at_the_saddle": "H–H 0.88 Å", "log10_prefactor": 9.6}, {"step": "Ni(CH2CHCH)* + H* → Ni(CH2CHCH2)*", "times": "2", "rev-vdW-DF2": [0.17, 1.4, -1.0, 1.6, 3.4], "r²SCAN+rVV10": [0.31, 1.53, -2.3, 0.4, 2.4], "optB88-vdW": [0.14, 1.44, -1.4, 1.2, 3.1], "RPBE": [0.03, 1.41, -1.1, 1.5, 3.3], "bonds_at_the_saddle": "C–H 1.75 Å", "log10_prefactor": 13.9}, {"step": "Ni(CH2CHCH2)* + H* → Ni* + CH3CHCH2*", "times": "2", "note": "Its top is the highest of several saddles.", "rev-vdW-DF2": [-0.03, 1.32, 0.2, 2.6, 4.2], "r²SCAN+rVV10": [0.03, 1.5, -1.8, 1.0, 2.9], "optB88-vdW": [0.0, 1.33, 0.0, 2.4, 4.1], "RPBE": [-0.08, 1.19, 1.5, 3.7, 5.2], "bonds_at_the_saddle": "Ni–C 2.02 Å, C–H 1.61 Å", "log10_prefactor": 14.1}, {"step": "CH3CHCH2* → CH3CHCH2(g)", "times": "2", "rev-vdW-DF2": [1.69, 1.69, 0.8, 3.8, 5.9], "r²SCAN+rVV10": [1.93, 1.93, -1.8, 1.6, 4.0], "optB88-vdW": [1.69, 1.69, 0.8, 3.8, 5.9], "RPBE": [0.89, 0.89, 9.3, 10.8, 11.8], "log10_prefactor": 18.6}, {"step": "Ni* → Ni(s)", "times": "2", "reaction_energy_eV": {"rev-vdW-DF2": 0.51, "r²SCAN+rVV10": 0.51, "optB88-vdW": 0.49, "RPBE": 0.59}}]}]}, "competing_reactions": {"fastest_steps_of_each_reactant_and_ligand": {"Ni(CH2CHCH2)2*": [{"step": "Ni(CH2CHCH2)2* → Ni(CH2CHCH2)* + CH2CHCH2*", "values": "as above"}, {"step": "Ni(CH2CHCH2)2* → Ni(CH2CHCH2)(CH2CHCH)* + H*", "rev-vdW-DF2": [-0.7, 1.21, 1.9, 3.8, 5.2], "r²SCAN+rVV10": [-0.88, 1.24, 1.6, 3.6, 5.0], "optB88-vdW": [-0.68, 1.21, 1.9, 3.8, 5.2], "RPBE": [-0.64, 1.26, 1.4, 3.4, 4.9], "bonds_at_the_saddle": "C–H 1.66 Å", "log10_prefactor": 14.5}, {"step": "Ni(CH2CHCH2)2* + H* → Ni(CH2CHCH2)* + CH3CHCH2*", "rev-vdW-DF2": [-1.08, 1.5, -2.4, 0.4, 2.3], "r²SCAN+rVV10": [-1.1, 1.76, -5.1, -1.9, 0.4], "optB88-vdW": [-1.05, 1.55, -2.9, 0.0, 2.0], "RPBE": [-1.13, 1.68, -4.3, -1.2, 0.9], "bonds_at_the_saddle": "Ni–C 2.15 Å, C–H 1.85 Å", "log10_prefactor": 13.6}, {"step": "Ni(CH2CHCH2)2* → Ni(CH2CHCH2)2(g)", "rev-vdW-DF2": [3.2, 3.2, -15.1, -9.3, -5.3], "r²SCAN+rVV10": [3.56, 3.56, -18.9, -12.4, -7.9], "optB88-vdW": [3.25, 3.25, -15.6, -9.7, -5.6], "RPBE": [1.78, 1.78, 0.0, 3.2, 5.3], "log10_prefactor": 18.9}], "Si2Cl6*": [{"step": "Si2Cl6* → Si2Cl6(g)", "rev-vdW-DF2": [0.54, 0.54, 11.8, 12.6, 13.1], "r²SCAN+rVV10": [0.58, 0.58, 11.5, 12.3, 12.9], "optB88-vdW": [10.1, 11.2, 11.9], "RPBE": [-0.39, 0.0, 13.0, 13.1, 13.1], "log10_prefactor": 17.4}, {"step": "Si2Cl6* → SiCl2SiCl3* + Cl*", "rev-vdW-DF2": [-1.6, 0.41, 8.0, 8.8, 9.3], "r²SCAN+rVV10": [-1.75, 0.53, 6.8, 7.8, 8.5], "optB88-vdW": [-1.59, 0.45, 7.7, 8.5, 9.1], "RPBE": [-1.28, 0.88, 3.1, 4.7, 5.9], "bonds_at_the_saddle": "Cl–Si 2.18 Å", "log10_prefactor": 12.4}, {"step": "Si2Cl6* → 2 SiCl3*", "note": "Its top isn't a converged saddle, but is held where a learned potential's was.", "rev-vdW-DF2": [-1.79, 4.9, 6.2, 7.1], "r²SCAN+rVV10": [-1.95, 0.75, 4.4, 5.8, 6.8], "optB88-vdW": [-1.75, 0.76, 4.3, 5.8, 6.8], "RPBE": [-1.47, 1.16, 0.2, 2.3, 3.8], "log10_prefactor": 12.5}], "H2*": [{"step": "H2* → H2(g)", "values": "as above"}, {"step": "H2* → 2 H*", "values": "as above"}], "CH2CHCH2*": [{"step": "CH2CHCH2* → CH2CHCH* + H*", "rev-vdW-DF2": [0.37, 1.31, 1.2, 3.3, 4.8], "r²SCAN+rVV10": [0.28, 1.34, 0.8, 3.0, 4.6], "optB88-vdW": [0.37, 1.38, 0.4, 2.6, 4.2], "RPBE": [0.34, 1.39, 0.3, 2.6, 4.2], "bonds_at_the_saddle": "C–H 1.76 Å", "log10_prefactor": 14.8}]}, "the_precursor_alone": {"about": "One dose and purge of the precursor on the clean face at 400 °C, in rev-vdW-DF2's simulation.", "gases_given_off_less_taken_up_per_nm2": {"C2H2(g)": 67, "H2(g)": 50, "Ni(CH2CHCH2)2(g)": -24, "CH3CHCH2(g)": 0.72, "CH3(g)": 0.027}, "left_on_each_nm2": {"Ni*": 7.8, "C2*": 3.5, "C*": 0.24}, "one_of_its_routes": "Ni(CH2CHCH2)2(g) → Ni* + 3 C2H2(g) + 2 H2(g)", "steps": [{"step": "Ni(CH2CHCH2)2(g) → Ni(CH2CHCH2)2*", "values": "as above"}, {"step": "Ni(CH2CHCH2)2* → Ni(CH2CHCH2)* + CH2CHCH2*", "values": "as above"}, {"step": "Ni(CH2CHCH2)* → Ni(CH2CHCH)* + H*", "values": "as above"}, {"step": "Ni(CH2CHCH)* → Ni* + CH2CHCH*", "rev-vdW-DF2": [-0.07, 0.68, 5.5, 6.7, 7.6], "r²SCAN+rVV10": [-0.13, 0.59, 6.4, 7.5, 8.3], "optB88-vdW": [-0.06, 0.73, 5.0, 6.3, 7.3], "RPBE": [-0.12, 0.74, 4.9, 6.2, 7.2], "bonds_at_the_saddle": "Ni–C 2.69 Å", "log10_prefactor": 12.8}, {"step": "CH2CHCH2* → CH2CHCH* + H*", "values": "as above"}, {"step": "CH2CHCH* → CHCHCH* + H*", "times": "2", "rev-vdW-DF2": [-0.31, 0.84, 5.8, 7.1, 8.0], "r²SCAN+rVV10": [-0.37, 0.89, 5.2, 6.6, 7.6], "optB88-vdW": [-0.37, 0.87, 5.4, 6.8, 7.7], "RPBE": [-0.31, 0.9, 5.1, 6.5, 7.5], "bonds_at_the_saddle": "C–H 1.58 Å", "log10_prefactor": 14.4}, {"step": "CHCHCH* → C2H2* + CH*", "times": "2", "rev-vdW-DF2": [0.18, 1.6, -3.5, -0.6, 1.4], "r²SCAN+rVV10": [0.06, 1.6, -3.4, -0.6, 1.4], "optB88-vdW": [0.27, 1.67, -4.2, -1.2, 0.9], "RPBE": [0.25, 1.78, -5.3, -2.2, 0.1], "bonds_at_the_saddle": "C–C 2.24 Å", "log10_prefactor": 13.5}, {"step": "2 CH* → C2H2*", "rev-vdW-DF2": [-0.19, 1.48, -3.1, -0.3, 1.6], "r²SCAN+rVV10": [-0.15, 1.59, -4.2, -1.2, 0.9], "optB88-vdW": [-0.2, 1.5, -3.3, -0.5, 1.5], "RPBE": [-0.3, 1.45, -2.7, 0.0, 1.9], "bonds_at_the_saddle": "C–C 2.11 Å", "log10_prefactor": 12.7}, {"step": "C2H2* → C2H2(g)", "times": "3", "rev-vdW-DF2": [2.81, 2.81, -11.8, -6.8, -3.2], "r²SCAN+rVV10": [3.17, 3.17, -15.7, -9.9, -5.9], "optB88-vdW": [2.72, 2.72, -10.8, -5.9, -2.5], "RPBE": [2.24, 2.24, -5.7, -1.7, 1.1], "log10_prefactor": 18.0}, {"step": "2 H* → H2*", "times": "2", "values": "as above"}, {"step": "H2* → H2(g)", "times": "2", "values": "as above"}]}, "by_thermodynamics": {"about": "Each reactant's most favourable overall reaction by itself or with the film, whatever its rate, among the calculated solids and this network's gases, by rev-vdW-DF2's free energy at 300 °C.", "Ni(CH2CHCH2)2": {"reaction": "13 NiSi(s) + Ni(CH2CHCH2)2(g) → 7 Ni2Si(s) + 6 SiC(s) + 5 H2(g)", "electronic energy, and free energy at 200, 300 and 400 °C with each gas at 1 bar, in eV": {"rev-vdW-DF2": [-2.92, -5.7, -6.09, -6.47], "r²SCAN+rVV10": [-3.6, -6.38, -6.77, -7.15], "optB88-vdW": [-3.31, -6.09, -6.49, -6.87], "RPBE": [-0.91, -3.69, -4.08, -4.46]}, "agreement": "The functionals agree on the sign at 300 °C, where they differ by up to 2.69 eV, or 46% of its mean size."}, "Si2Cl6": {"reaction": "1/2 NiSi(s) + Si2Cl6(g) → 1/2 NiSi2(s) + 3/2 SiCl4(g)", "electronic energy, and free energy at 200, 300 and 400 °C with each gas at 1 bar, in eV": {"rev-vdW-DF2": [-0.1, -0.37, -0.42, -0.46], "r²SCAN+rVV10": [-0.21, -0.48, -0.53, -0.57], "optB88-vdW": [-0.01, -0.28, -0.33, -0.38], "RPBE": [-0.12, -0.39, -0.44, -0.49]}, "agreement": "The functionals agree on the sign at 300 °C, where they differ by up to 0.20 eV, or 47% of its mean size."}, "H2": "none"}, "decomposition_in_the_gas": {"method": "Single points in Gaussian bases in our DFT code, on PBE0-D3(BJ) structures, for the single steps that a search with the learned potential OrbMol-v2 found likeliest. Saddles have transition-state theory's rates, and bonds that break without one a ceiling, from rejoining at every collision. The rates are for 10 Pa of the vapour in 100 Pa of N2, and are forward ones alone, so less is lost where the products rejoin. Surfaces, chains and routes of several steps aren't counted, and can be far faster. Against 5 measured rates of silanes' and aluminium alkyls' eliminations at high pressure, the rates were off by a mean factor of 18.1 in ωB97M-V, 19.8 in PBE0-D3(BJ) and 86.0 in r²SCAN-D4. As free-energy barriers, in ωB97M-V, 8 differences between them of over 0.2 eV (0.68 on average) were 29% off, and 100% had the right sign. So ωB97M-V missed our pass mark (tenfold, with differences under 50% off and 85% right in sign). No transition metal's rate was checked, nor the slowing at low pressure. These rates aren't in the simulation.", "Ni(CH2CHCH2)2": {"fastest_at_400_°C": "Ni(CH2CHCH2)2 → Ni + CH2CHCH2CH2CHCH2", "doubts": ["Some of these results are doubtful; see the notes after them."], "log10 of a ceiling on the calculated channels' forward rate per second at 200, 300 and 400 °C": {"ωB97M-V": [-9.1, -4.5, -1.2], "PBE0-D3(BJ)": [-11.0, -6.0, -2.5], "r²SCAN-D4": [-18.6, -11.8, -7.0], "ωB97M(2)": [-25.7, -17.7, -12.1], "CCSD(T)": [-18.4, -12.1, -7.7]}, "notes_on_the_results": {"doubts": ["The fastest channel, Ni(CH2CHCH2)2 → Ni + CH2CHCH2CH2CHCH2, needs a change of spin, so its real rate may be lower by many powers of ten.", "ωB97M-V's energy of Ni(CH2CHCH2)2 → Ni + CH2CHCH2CH2CHCH2 is 84 kJ/mol below CCSD(T)'s 334 (both electronic), so the main value is unsure.", "The energy of Ni(CH2CHCH2)2 → Ni + CH2CHCH2CH2CHCH2 by ωB97M(2) lies 66 kJ/mol outside the other functionals' 250 to 357 (all electronic). Either side may be wrong."]}}, "Si2Cl6": {"fastest_at_400_°C": "Si2Cl6 → SiCl4 + SiCl2", "log10 of the calculated channels' forward rate per second at 200, 300 and 400 °C": {"ωB97M-V": [-7.2, -3.5, -1.0], "PBE0-D3(BJ)": [-7.7, -3.9, -1.3], "r²SCAN-D4": [-7.7, -4.0, -1.3], "ωB97M(2)": [-8.3, -4.4, -1.7], "CCSD(T)": [-8.8, -4.8, -2.1]}}, "H2": {"fastest_at_400_°C": "H2 → 2 H", "log10 of a ceiling on the calculated channels' forward rate per second at 200, 300 and 400 °C": {"ωB97M-V": [-39.8, -31.6, -25.8], "PBE0-D3(BJ)": [-38.0, -30.1, -24.5], "r²SCAN-D4": [-39.4, -31.3, -25.6], "ωB97M(2)": [-39.8, -31.6, -25.8], "CCSD(T)": [-40.2, -31.9, -26.1]}}}}, "simulated_growth": {"about": "Simulated every 25 °C. Growth is the metal's atoms a nm² in the last cycle, and counts from 0.15. It's unlimited, as in chemical vapour deposition, if it's over 30 or if a dose of the precursor by itself still deposits over a quarter as much after 200 to 1,900 s of it, on the shared steps, which lack any traps or routes that this cycle's add. That deposit may then still be changing, by tenfold or more. What one reactant deposits otherwise is named at about that share, and etching is a net loss of the metal. Such rates assume an endless supply of gas. Self-limited growth needn't be saturated, since the cycle may clear the residues that stop a reactant by itself. A window is where growth is self-limited, the metal's share of the deposit is within 9 at.% of the film's, the precursor doesn't go on depositing with its residues, and no foreign solid is named. One is named only if it's favoured at the end of every dose (in unlimited growth, of the precursor's), among the elements and the incomplete set of compounds, nearly all binary, that were calculated. The face also has to hold over one atom a nm² of each of its foreign elements, even if only in whole ligands, so a solid may be favoured within a window too. Of several, the one that gains most for each of its atoms is named, though another may be more stable. All four functionals put every checked deposition from a halide, a carbonyl or RuO4 too far uphill, by about half of its enthalpy's mean size, so a lack of growth, or etching, may be false even where they agree.", "doubt": "Any metal from the precursor by itself grows at this compound face's rates, though it would soon cover the face, so such growth may be false. The precursor's carbon has no sink in the model's main runs, so any that stays shuts the face, and limits the growth by assumption. A lack of deposition by the precursor alone, or a window's upper end, is therefore no sign that it's stable. In the other limit, if its carbon can also become graphite with no barrier, which may be too easy, the precursor alone first goes on depositing at 325 °C in rev-vdW-DF2. Only bare C atoms and chains become graphite, so any other fragments can jam the face, and delay that by over 100 K. At 275 °C in RPBE, where no growth is given, Ni starts to deposit within 200 more cycles, though perhaps not as the pure film. A functional was run so long at one temperature at most, so growth may start late at others too.", "rev-vdW-DF2": {"outcomes": {"50 °C": "no growth of NiSi", "75 to 225 °C": "no growth of NiSi, with solid C favoured", "250 to 275 °C": "self-limited growth, off the film's composition, with solid C favoured", "300 to 325 °C": "self-limited growth, off the film's composition, with solid C favoured; the precursor by itself deposits more if its residues can form Ni3C (which is unstable to its elements at 300 °C, and so stands for an impure film)", "350 to 650 °C": "unlimited growth, off the film's composition, with solid C favoured; the precursor by itself deposits more if its residues can form Ni3C (which is unstable to its elements at 300 °C, and so stands for an impure film)"}, "°C": [100, 150, 200, 250, 300, 350, 400], "Ni in a cycle": [0, 0, 0.12, 0.36, 1.1, 1.9, 4.5], "Si in a cycle": [0, 0, 0.028, 0, 0, 0, 0], "Ni from the precursor alone, with no sink for its carbon": [0, 0, 0, 0.03, 0.052, 0.97, 3.9], "the same if its residues can form solids": [0, 0, 0, 0.029, 0.52, 7.7, 51], "Ni from the precursor alone, if its residues can form solids, and its carbon graphite, with no barrier": [0, 0, 0, 0.029, 0.058, 1.5, 4.6], "still_changing_in_the_last_cycle": "200 °C", "earlier_cycles_that_did_grow_where_the_last_doesn't,_if_ten_or_more": {"200 °C": 40, "225 °C": 32}, "C left in broken ligands by its first dose": [11, 17, 19, 19, 16, 7.7, 7.3], "at_225_°C_where_the_cycles_give_no_growth": {"left_on_each_nm2": {"Ni*": 7.8, "NiCl*": 4.7, "Ni(CH2CHCH)*": 2.6, "H*": 0.58}, "most_limiting_step": "CH3CHCH2* → CH3CHCH2(g), in the dose and purge of H2. Its barrier on the bare face is 1.69 eV. Made ten times faster both ways, it raises the growth a few cycles later from 0.097 to 0.41, the most of 6 tried that pile up no residue. Over the last 20 of 200 more cycles the mean growth is 0.41 with that haste, and 0.096 without."}}, "r²SCAN+rVV10": {"outcomes": {"50 to 75 °C": "no growth of NiSi", "100 °C": "no growth of NiSi, with solid SiC favoured", "125 to 275 °C": "no growth of NiSi, with solid C favoured", "300 to 325 °C": "self-limited growth, off the film's composition, with solid C favoured", "350 °C": "unlimited growth, off the film's composition, with solid C favoured", "375 to 650 °C": "unlimited growth, off the film's composition, with solid C favoured; the precursor by itself deposits more if its residues can form Ni3C (which is unstable to its elements at 300 °C, and so stands for an impure film)"}, "°C": [100, 150, 200, 250, 300, 350, 400], "Ni in a cycle": [0, 0, 0, 0.058, 0.42, 1.7, 3.3], "Si in a cycle": [0, 0, 0, 0.023, 0, 0, 0], "Ni from the precursor alone, with no sink for its carbon": [0, 0, 0.0072, 0.023, 0.046, 0.8, 2.5], "the same if its residues can form solids": [0, 0, 0.0072, 0.023, 0.03, 0.88, 8.7], "Ni from the precursor alone, if its residues can form solids, and its carbon graphite, with no barrier": [0, 0, 0.0072, 0.023, 0.029, 0.9, 3.6], "earlier_cycles_that_did_grow_where_the_last_doesn't,_if_ten_or_more": {"275 °C": 36}, "C left in broken ligands by its first dose": [11, 16, 18, 19, 17, 8.3, 8.1], "at_275_°C_where_the_cycles_give_no_growth": {"left_on_each_nm2": {"Ni*": 7.8, "NiCl*": 4.7, "Ni(CH2CHCH)*": 2.6, "H*": 1.3}, "most_limiting_step": "CHCHCH* → C2H2* + CH*, in the dose and purge of Ni(CH2CHCH2)2. Its barrier on the bare face is 1.60 eV. Made ten times faster both ways, it raises the growth a few cycles later from 0.13 to 0.41, the most of 11 tried that pile up no residue. Over the last 20 of 200 more cycles the mean growth is 0.41 with that haste, and 0.12 without."}}, "optB88-vdW": {"outcomes": {"50 to 75 °C": "no growth of NiSi", "100 to 200 °C": "no growth of NiSi, with solid C favoured", "225 to 300 °C": "self-limited growth, off the film's composition, with solid C favoured", "325 °C": "self-limited growth, off the film's composition, with solid C favoured; the precursor by itself deposits more if its residues can form Ni3C (which is unstable to its elements at 300 °C, and so stands for an impure film)", "350 to 650 °C": "unlimited growth, off the film's composition, with solid C favoured; the precursor by itself deposits more if its residues can form Ni3C (which is unstable to its elements at 300 °C, and so stands for an impure film)"}, "°C": [100, 150, 200, 250, 300, 350, 400], "Ni in a cycle": [0, 0, 0.018, 0.5, 1.1, 2.1, 5.9], "Si in a cycle": [0, 0, 0, 0, 0, 0, 0], "Ni from the precursor alone, with no sink for its carbon": [0, 0, 0, 0.022, 0.091, 1.1, 4.9], "the same if its residues can form solids": [0, 0, 0, 0.019, 0.1, 5.2, 32], "Ni from the precursor alone, if its residues can form solids, and its carbon graphite, with no barrier": [0, 0, 0, 0.022, 0.092, 1.2, 6.2], "still_changing_in_the_last_cycle": "175 to 200 °C", "earlier_cycles_that_did_grow_where_the_last_doesn't,_if_ten_or_more": {"200 °C": 34}, "C left in broken ligands by its first dose": [11, 14, 19, 19, 16, 7.7, 7.0], "at_200_°C_where_the_cycles_give_no_growth": {"left_on_each_nm2": {"Ni*": 5.7, "NiCl*": 4.7, "H*": 2.4, "CHCHCH*": 1.5}, "most_limiting_step": "CH3CHCH2* → CH3CHCH2(g), in the dose and purge of H2. Its barrier on the bare face is 1.69 eV. Made ten times faster both ways, it raises the growth a few cycles later from 0.043 to 0.16, the most of 2 tried that pile up no residue. Over the last 20 of 200 more cycles the mean growth is 0.21 with that haste, and 0.092 without."}}, "RPBE": {"outcomes": {"50 to 100 °C": "no growth of NiSi", "125 to 275 °C": "no growth of NiSi, with solid C favoured", "300 to 375 °C": "self-limited growth, off the film's composition", "400 °C": "unlimited growth, off the film's composition, with solid C favoured; the precursor by itself deposits more if its residues can form Ni3C (which is unstable to its elements at 300 °C, and so stands for an impure film)", "425 to 475 °C": "unlimited growth, off the film's composition, with solid C favoured", "500 to 650 °C": "unlimited growth, off the film's composition, with solid C favoured; the precursor by itself deposits more if its residues can form Ni3C (which is unstable to its elements at 300 °C, and so stands for an impure film)"}, "°C": [100, 150, 200, 250, 300, 350, 400], "Ni in a cycle": [0, 0.006, 0.011, 0.016, 3.4, 3.2, 3.6], "Si in a cycle": [0, 0, 0, 0, 0, 0, 0], "Ni from the precursor alone, with no sink for its carbon": [0, 0, 0, 0, 0, 0.099, 1.4], "the same if its residues can form solids": [0, 0, 0, 0, 0, 0.11, 1.9], "Ni from the precursor alone, if its residues can form solids, and its carbon graphite, with no barrier": [0, 0, 0, 0, 0, 0.25, 3.7], "still_changing_in_the_last_cycle": "300 °C", "C left in broken ligands by its first dose": [2.5, 5.3, 9.2, 8.4, 8.1, 7.1, 1.7], "at_275_°C_where_the_cycles_give_no_growth": {"left_on_each_nm2": {"Si*": 2.6, "Ni*": 2.6, "CHCHCH*": 2.5, "H*": 0.083}, "Ni in a cycle, as the mean of the last 20 of 200 more": 3.4, "most_limiting_step": "None was confirmed. Making CHCHCH* → C2H2* + CH* ten times faster both ways raises the growth a few cycles later from 0.028 to 0.12, the most of 11 tried that pile up no residue, but that gain fades. Over the last 20 of 200 more cycles the mean growth is 3.4 with that haste, and 3.4 without. No other step was followed so long."}}, "rev-vdW-DF2, if every adsorbate crowds every other": {"50 to 100 °C": "no growth of NiSi", "125 to 350 °C": "no growth of NiSi, with solid C favoured", "375 °C": "self-limited growth, off the film's composition, with solid C favoured", "400 °C": "self-limited growth, off the film's composition", "425 to 650 °C": "unlimited growth, off the film's composition, with solid C favoured"}, "rev-vdW-DF2, if a metal atom can join or leave the film with one halogen, as at a kink": {"50 °C": "no growth of NiSi", "75 to 225 °C": "no growth of NiSi, with solid C favoured", "250 to 275 °C": "self-limited growth, off the film's composition, with solid C favoured", "300 to 325 °C": "self-limited growth, off the film's composition, with solid C favoured; the precursor by itself deposits more if its residues can form Ni3C (which is unstable to its elements at 300 °C, and so stands for an impure film)", "350 to 650 °C": "unlimited growth, off the film's composition, with solid C favoured; the precursor by itself deposits more if its residues can form Ni3C (which is unstable to its elements at 300 °C, and so stands for an impure film)"}}, "one_simulated_cycle": {"about": "Cycle 100 of rev-vdW-DF2's simulation at 300 °C, on each nm². Only the largest amounts are given.", "doses": [{"dose": "Ni(CH2CHCH2)2", "gases_given_off_less_taken_up": {"Ni(CH2CHCH2)2(g)": -1.1, "C2H2(g)": 0.85, "H2(g)": 0.61, "CH3CHCH2(g)": 0.025}, "left_after_its_purge": {"Ni*": 7.8, "NiCl*": 4.7, "Ni(CH2CHCH)*": 3.2, "C2*": 0.1, "CHCHCH*": 0.093, "C*": 0.069}, "change_in_solids": {"Ni(s)": -2.0}}, {"dose": "Si2Cl6", "gases_given_off_less_taken_up": {"H2(g)": 0.41, "C2H2(g)": 0.28}, "left_after_its_purge": {"Ni*": 7.8, "NiCl*": 4.7, "Ni(CH2CHCH)*": 2.4, "CHCHCH*": 0.67, "C*": 0.12, "C2*": 0.11}, "change_in_solids": {"Ni(s)": 0.79}}, {"dose": "H2", "gases_given_off_less_taken_up": {"CH3CHCH2(g)": 1.4, "H2(g)": -1.0, "C2H4(g)": 0.062}, "left_after_its_purge": {"Ni*": 7.8, "NiCl*": 4.7, "CHCHCH*": 1.1, "C2H2*": 0.58, "C*": 0.22, "CH*": 0.19}, "change_in_solids": {"Ni(s)": 2.4}}]}, "simulated_window_up_to_400_°C": {"rev-vdW-DF2": "none", "r²SCAN+rVV10": "none", "optB88-vdW": "none", "RPBE": "none", "agreement": "No functional has one.", "rev-vdW-DF2, if every adsorbate crowds every other": "none", "rev-vdW-DF2, if a metal atom can join or leave the film with one halogen, as at a kink": "none", "self-limited growth, without the window's other conditions": {"rev-vdW-DF2": "250 to 325 °C", "r²SCAN+rVV10": "300 to 325 °C", "optB88-vdW": "225 to 325 °C", "RPBE": "300 to 375 °C"}}}